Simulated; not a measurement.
{"formula": "Ge0.625Ag0.375S", "space_group": "Pnma", "property": "random alloy", "of": {"alloy": "Ge1-xAgxS", "x": 0.375}, "method": {"name": "r²SCAN+rVV10 on a special quasirandom cell of 64 atoms, at 0 K and without the entropy of mixing", "program": "The DFT code, and icet 4.0 for the arrangement", "known_error": "We have no test on such alloys, and in our tests on eight alloys of two metals, the mixing energy missed the measured or fitted one by 17 meV per atom on average, and by 48 in Cu–Au."}, "notes": ["The distances are means over each shared site's 6 nearest atoms."], "caution": "Some of these results are doubtful; see the notes after them.", "values": {"mixing_energy_meV_per_atom": -14.1, "interaction_parameter_eV_per_shared_site": -0.12, "formation_energy_eV_per_atom": -0.198, "net_spin_moment_μB_per_atom": 0.0, "density_g_per_cm3": 5.26, "volume_Å3_per_atom": 18.63, "volume_above_vegards_law_percent": -6.2, "mean_nearest_neighbour_distances_Å": {"Ge–S": 2.63, "Ag–S": 2.71}}, "structure": {"cell": {"a": 10.483, "b": 3.763, "c": 3.779}, "sites": [[{"Ge": 0.625, "Ag": 0.375}, "4c", 0.1256, 0.25, 0.2423], ["S", "4c", 0.3746, 0.25, 1.2505]], "relaxed_in": "r²SCAN+rVV10", "starting_structure": "one between the relaxed GeS and AgS, both begun in the structure of GeS, which is a measured one from the Crystallography Open Database"}, "ground_state": {"method": "r²SCAN+rVV10", "program": "dft", "energy_above_hull_meV_per_atom": 102}, "notes_on_the_results": {"notes": ["The cell has no gap in r²SCAN+rVV10, so HSE06 wasn't run.", "AgS relaxes far from this structure, into space group Fm-3m, and the mixing energy and Vegard's law are taken from that form.", "By a learned potential, AgS would distort in this structure and gain 68 meV per atom. Its energy and volume leave that out, while the alloy's cell was free to distort, so the mixing energy may be too low, and the departure from Vegard's law may be the distortion's.", "Among measured and predicted phases the hull is of GeS2 (I-42d), Ag and Ge, and lies 116 meV per atom below those end members.", "The mixing energy takes the end members on the cell's own k-points, and would be −14.2 meV per atom with them on their usual meshes. In our tests on small cells of metals, the k-points left errors of up to 4 meV per atom in the mixing energy.", "Neither end member was found to have moments, and the cell was started with parallel spins on Ag. Another cell, which was started without spin, gave a mixing energy of −14.1 meV per atom, at x = 0.375. No other start was tried, so a lower state may exist.", "The cell ended with next to no moment.", "The structure is the supercell's average, in GeS's symmetry, and the atoms lie up to 0.26 Å from its sites. A learned potential took the relaxation's first steps, and DFT finished it.", "The formation energy is relative to diamond Ge, fcc Ag and orthorhombic S₈."]}, "run_times": {"this_property": ["r²SCAN+rVV10 single point (8 atoms, 60 k-points, spin-polarised): 9 s on 4 vCPUs (Intel Xeon 6975P-C).", "r²SCAN+rVV10 relaxation, 2 runs (8 atoms): 16 s (60 k-points, 9 steps) and 24 s (240 k-points, 7 steps) on 4 vCPUs (Intel Xeon 6975P-C).", "r²SCAN+rVV10 single point with band energies, 2 runs (8 atoms, 60 k-points): 5 s (bands at 14 k-points) and 10 s (bands at 100 k-points) on 4 vCPUs (Intel Xeon 6975P-C).", "The learned potential PET-MAD, first guess at the structure, which DFT may not use (8 atoms): 17 s on 4 vCPUs (AMD EPYC).", "r²SCAN+rVV10 single point, 10 runs: from 8 s (8 atoms, 240 k-points, light settings) to 16 s (8 atoms, 560 k-points) on 4 vCPUs (AMD EPYC), summing to 2.0 min.", "r²SCAN+rVV10 single point, 4 runs: from 15 s (8 atoms, 768 k-points) to 3.9 min (64 atoms, 96 k-points) on 16 vCPUs (AMD EPYC), summing to 7.8 min.", "r²SCAN+rVV10 relaxation, 10 runs: from 9 s (8 atoms, 270 k-points, 6 steps) to 6.3 min (64 atoms, 36 k-points, spin-polarised, 6 steps) on 16 vCPUs (AMD EPYC), summing to 17 min.", "r²SCAN+rVV10 relaxation (8 atoms, 100 k-points, 3 steps): 11 s on 4 vCPUs (AMD EPYC).", "r²SCAN+rVV10 single point with band energies (2 atoms, 1,296 k-points, bands at 870 k-points): 9 s on 4 vCPUs (AMD EPYC).", "The learned potential PET-OMat, relaxations of the shaken end members, with the choice of their supercell (64 atoms): 2.2 min on 4 vCPUs (AMD EPYC).", "icet and the learned potential PET-OMat, search for a special quasirandom structure, and its relaxation to start DFT from (64 atoms): 60 s on 4 vCPUs (AMD EPYC).", "r²SCAN+rVV10 relaxation, unconverged, 2 runs (64 atoms, 36 k-points): 3.8 min (7 steps) and 9.0 min (spin-polarised, 6 steps) on 16 vCPUs (AMD EPYC).", "Together these used 10 vCPU-hours.", "Its runs, timed or not, include those on its pure end members."]}}